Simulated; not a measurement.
{"formula": "SrPt2Si2", "space_group": "P4/nmm", "property": "optical response and colour of a metal", "method": {"name": "r²SCAN", "program": "dft", "known_error": "In our tests on 21 metals, its reflectance near 633 nm missed the measured one by 4 percentage points in the median, but by 19 to 28 in copper, TiN and AuAl₂, and in an earlier test by 38 in VN."}, "notes": ["The spectrum is that of independent particles, without local fields or spin–orbit coupling. The free electrons' damping isn't calculated, but taken as 0.1 eV. The transitions between bands are smeared by 0.1 eV, and their lifetimes, which would smooth peaks and dips, are left out.", "A reflectance is a flat surface's at normal incidence, and the colour is that of its mirror reflection in daylight. They and ε are means over polarisations. The film is free-standing and has that mean ε, and the sunlight is AM1.5G. The sphere is far smaller than the wavelength, and a value for a range is a mean over photon energy.", "The lowest plasmon is taken as the first energy at which ε₁ rises through zero with an ε₂ under 2, or under 5 if that zero is sharp. The strongest peak of energy loss can lie far higher. Over 8 eV ε₁ often grazes zero, so the plasmon can be many eV wide, and another zero could have counted. Its energy hasn't been tested against measurement."], "caution": "The crystal's structure or ground state is in some doubt; see the notes after the results.", "values": {"unscreened_plasma_energy_of_free_electrons_eV": 4.95, "least_unscreened_plasma_energy_over_polarisations_eV": 2.62, "polarisation_of_plasmon_and_onset": "across c", "lowest_plasmon_eV": 16.6, "interband_onset_eV": null, "reflectance_percent": {"450 nm": 44, "550 nm": 63, "633 nm": 63, "650 nm": 64}, "permittivity_at_633_nm": {"ε1": -9.2, "ε2": 13}, "interband_ε2": {"0.5 eV": 50, "0.75 eV": 50, "1 eV": 41, "1.25 eV": 29, "1.5 eV": 21, "2 eV": 12, "3 eV": 7.4, "5 eV": 6.0}, "plasmonic_quality_−ε1/ε2_at_633_nm": 0.72, "colour_CIELAB": {"L*": 83, "a*": -3, "b*": 16, "C*": 16}, "sunlight_absorbed_by_an_opaque_piece_percent": 35, "daylight_through_a_10_nm_film_percent": 39, "width_of_hyperbolic_range_eV": 0.0, "absorption_of_a_small_sphere_in_water_um2_per_um3": {"400 to 700 nm": 30, "700 to 1350 nm": 4.8}, "mean_interband_ε2_from_800_to_2500_nm": 39}, "structure": {"origin_choice": 2, "cell": {"a": 4.297, "c": 9.926}, "sites": [["Sr", "2c", 0.25, 0.25, 0.2548], ["Pt", "2a", 0.75, 0.25, 0], ["Pt", "2c", 0.25, 0.25, 0.622], ["Si", "2b", 0.75, 0.25, 0.5], ["Si", "2c", 0.25, 0.25, 0.8736]], "relaxed_in": "r²SCAN", "starting_structure": "a calculated one from the Open Quantum Materials Database"}, "ground_state": {"method": "r²SCAN", "program": "dft", "energy_above_hull_meV_per_atom": 29, "magnetic_order": "none"}, "notes_on_the_results": {"notes": ["The free electrons' plasma energy is 4.95 eV (5.8 across c and 2.6 along c). The plasmon is given for light polarised across c, where the crystal conducts best. That polarisation's ε₁ first rises through zero at 2.70 eV, but with an ε₂ of 8.2 that is too damped to count as a plasmon. The lowest zero that is sharp, or has little loss, is the plasmon at 16.60 eV.", "Up to 8 eV, the mean ε₂ of the transitions between bands has a local peak of 7.2 at 6.4 eV. For light polarised across c, the ε₂ of the transitions between bands is already over 1 at 0.3 eV, the lowest energy that is looked at, so no onset is given. A clear window, in which it stays under 1 just above the plasmon, is looked for only where the plasmon lies under 5 eV.", "At 633 nm, by axis, ε is −6.1 + 12i across c and −15 + 14i along c. Depending on the polarisation, it reflects 58% across c and 74% along c, a contrast of 16 points.", "The absorption of a small sphere of it in water has no strong, clear peak between 0.5 and 5 eV. The sphere's plasmon needs ε₁ near −3.5 and a small ε₂.", "From 6.40 eV to 7.12 eV, ε₁ is negative for one polarisation and positive for another, and that is the widest of several such stretches. But to count as hyperbolic it has to be larger in size than ε₂ in both, and no such range is 0.05 eV wide. Within that stretch it comes nearest at 6.61 eV, where ε is 1.1 + 6.7i across c and −1.3 + 7.3i along c.", "The remaining notes are on the crystal's structure and ground state.", "The crystal lies 29 meV per atom above another structure of this formula, one from our own calculations in space group C2/c."]}, "run_times": {"this_property": ["r²SCAN single point with independent-particle optics (10 atoms, 294 k-points, 147-point k-mesh for the optics, 142 bands, k·p interpolation between the k-points): 82 s on 4 vCPUs (AMD EPYC)."]}}